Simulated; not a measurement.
{"property": "core-level binding energies and their shifts (XPS)", "surface": "amorphous HfO₂ with 6.7 OH per nm²", "species": "The face's own top atoms, with nothing added.", "structure_from": "r²SCAN+rVV10 in our DFT code relaxed it.", "series": ["Core levels of hydroxylated amorphous oxides, changing the oxide", "Core levels of hydroxylated HfO₂, changing its form and face", "Core levels of amorphous HfO₂, changing how the surface is ended"], "slab": "The slab was cut from a glass that the learned potential PET-MAD-S 1.6 quenched from the melt, and that r²SCAN+rVV10 relaxed to zero stress. Its lower part is held, and carries three split water molecules. That potential placed the water, and annealed the slab, and r²SCAN+rVV10 then chose among several forms. Here its cell has 63 O, 28 Hf and 14 H in all, on 1.19 nm². This is one patch of 1.2 nm² of one glass, whose sites differ from each other and from other patches'.", "definition": "A binding energy is the energy that takes one electron out of that atom's core shell, with the other electrons relaxed and the nuclei held, as in the main line of an X-ray photoelectron spectrum (XPS). It counts from the clean face's vacuum level, with the substrate's own lines held where they are on the clean face, as spectra are aligned in practice. A measured spectrum counts from the sample's Fermi level, and so lies several eV lower, so it's the distances between the lines here, the substrate's included, that compare with one. A shift is this line less the other, so that a positive one is a higher binding energy. Its initial-state part is the change in the depth of the shell's Kohn–Sham level without a hole, and its final-state part is the rest, which is negative where the hole is better screened. Satellites, multiplets and vibrations are left out.", "method": "Plane-wave PAW DFT in VASP 6.6.1, in r²SCAN, HSE06 and PBEsol, all on that one structure, with a cutoff of 450 eV, real-space projectors, Gaussian smearing of 0.05 eV, the Γ point, and the Coulomb kernel cut off across the vacuum. The PAW files are O, Hf_sv_GW and H. Each energy is the difference of two self-consistent total energies, with and without the hole (ΔSCF). The hole is spherical and has no spin, and the rest of the core is frozen. The runs have no spin. The electron leaves the slab. Our own classical correction turns the thin slab, with a hole in every cell, into a thick solid with one hole. It treats the hole as a charge in a layered dielectric (after Komsa and Pasquarello, Phys. Rev. Lett. 110, 095505, 2013), whose permittivity is the slab's own answer to a field in r²SCAN. With a hole the bands' fillings are held, with few or no empty bands, so VASP's warnings of too few bands and of their order are expected. The energy is minimised until a step gains under 3 meV, or for at most 16 steps (twice, if those still gain over 30), in PBEsol from the ground state's orbitals, and then in each other functional from the last one's. That aims at the state which grows out of the ground state, though where the hole pulls an empty level down, electrons can drift into it. Charges are Bader's, from critic2, and count the hole's own. They're only a rough guide to a shift, since a hole makes its atom's basin swell, and the border between two atoms of one element moves easily. A bond here is a distance within about 0.4 Å of the sum of two covalent radii.", "scale": "The calculation gives only differences, so each functional is made to match one measured line of each element, which no shift depends on: O 1s at 539.9 eV in H2O gas (as given by Ozaki et al., 2016); Hf 4f7/2 at 14.2 eV from the Fermi level in hafnium (as given by the X-Ray Data Booklet), with HSE06 made to match r²SCAN on HfCl4 gas instead. ", "known_errors": "Our lab check was on OH, water and small molecules on oxides, half of them on TiO₂. r²SCAN missed 14 measured shifts between two lines of one element in one sample by 0.30 eV on average, or 11% of their mean size (HSE06 by 0.31 eV and PBEsol by 0.29 eV), and by 1.1 at most, and had the right sign in 14 of the 14 of 0.2 eV or more. It missed 4 distances between lines of unlike elements by 0.34 eV on average, or 0.16% (HSE06 by 0.26 eV and PBEsol by 0.53 eV), and by 0.5 at most. That met our own marks. It had no case like this one, with such a species on this sort of substrate, so these values' errors may be larger. A transition metal's own line in a compound is less sure: r²SCAN missed 6 measured shifts of Ti, Cr, Fe and Co between gases by 0.45 eV on average, or 18% (HSE06 by 0.30 eV). The scale of Hf is set in a metallic crystal, and carries over to other materials less well. On such scales r²SCAN's binding energies of gases were off from measurements by -0.1 to +0.1 eV for Sn, -1.2 to -0.3 eV for Ti, -1.1 to -0.3 eV for Cr, +0.3 to +0.4 eV for Fe and +0.2 to +0.9 eV for Co (at most 0.3%), and no other element was tested. A distance between such a line and another element's has that error too, and shifts between like compounds should be surer. On the molecules by which we chose the PAW files, r²SCAN's shifts differed on average from those of all-electron PySCF, whose whole core relaxes, by 0.03 eV for O (2%; 8 molecules; 0.05 eV in the final-state part alone) and 0.04 eV for Hf (2%; 3 molecules; 0.25 eV in the final-state part alone). In tests on a few insulators and semiconductors, a line moved by 0.03 eV on average and 0.16 at most with the holes twice as far apart, at the same coverage (21 holes, in PBEsol); by 0.03 eV on average and 0.10 at most with a thicker slab (9 holes, in PBEsol); by 0.01 eV on average and 0.08 at most with a finer k-mesh (15 holes, in PBEsol); by 0.03 eV on average and 0.13 at most with a cutoff of 600 eV and exact projectors (9 holes, in r²SCAN). Between our thin slabs of one compound, the distance of the substrate's own lines from each other varies by up to about 0.4 eV (0.7 in SrTiO₃). A line also depends on its structure: bonds 0.02 Å shorter moved one molecule's Hf 4f by 0.22 eV.", "substrate": {"about": "Its own lines are of a hole on one atom near the clean slab's middle, which is only 6 Å under its outermost atoms, moved by their initial-state shifts to the mean of that element's atoms there.", "binding_energy_eV": {"Hf 4f7/2": {"r²SCAN": 20.53, "HSE06": 20.5, "PBEsol": 20.19}, "O 1s": {"r²SCAN": 534.35, "HSE06": 534.35, "PBEsol": 534.51}}, "standard_deviation_of_those_atoms'_levels_in_r²SCAN_eV": {"Hf": 0.2, "O": 0.3}, "electronic_permittivity_in_the_slab's_middle_in_r²SCAN": 4.4}, "lines": [{"line": "O 1s", "atom": "O1", "which_is": "O bonded to H and 2 Hf", "atoms_like_it_with_itself": 1, "bond_lengths_ang": {"H": [1.02], "Hf": [2.05, 2.12]}, "hydrogen_bonds": ["donated to O, 1.46 Å from the H"], "height_over_the_clean_face's_outermost_heavy_atom_ang": -2.6, "binding_energy_eV": {"r²SCAN": 535.39, "HSE06": 535.37, "PBEsol": 535.43}, "shifts": [{"from": "the substrate's own line", "eV": {"r²SCAN": 1.04, "HSE06": 1.02, "PBEsol": 0.92}, "initial-state_part_in_r²SCAN_eV": 0.34, "final-state_part_in_r²SCAN_eV": 0.7}], "in_r²SCAN": {"bader_charge_without_and_with_the_hole_e": [-1.34, -0.81], "correction_for_the_hole's_images_already_included_eV": 2.43}}, {"line": "O 1s", "atom": "O2", "which_is": "O bonded to H and 2 Hf", "atoms_like_it_with_itself": 5, "bond_lengths_ang": {"H": [0.96], "Hf": [2.1, 2.2]}, "height_over_the_clean_face's_outermost_heavy_atom_ang": -1.3, "binding_energy_eV": {"r²SCAN": 536.52, "HSE06": 536.51, "PBEsol": 536.52}, "shifts": [{"from": "the substrate's own line", "eV": {"r²SCAN": 2.17, "HSE06": 2.16, "PBEsol": 2.01}, "initial-state_part_in_r²SCAN_eV": 0.99, "final-state_part_in_r²SCAN_eV": 1.18}], "in_r²SCAN": {"bader_charge_without_and_with_the_hole_e": [-1.31, null], "range_of_the_like_atoms'_initial-state_shifts_from_this_one_eV": [-0.29, 0.17], "correction_for_the_hole's_images_already_included_eV": 2.59}}, {"line": "Hf 4f7/2", "atom": "Hf3", "which_is": "Hf bonded to 6 O", "atoms_like_it_with_itself": 4, "bond_lengths_ang": {"O": [1.95, 2.05, 2.08, 2.1, 2.2, 2.23]}, "height_over_the_clean_face's_outermost_heavy_atom_ang": -3.3, "binding_energy_eV": {"r²SCAN": 20.79, "HSE06": 20.78, "PBEsol": 20.45}, "shifts": [{"from": "the substrate's own line", "eV": {"r²SCAN": 0.26, "HSE06": 0.28, "PBEsol": 0.26}, "initial-state_part_in_r²SCAN_eV": 0.13, "final-state_part_in_r²SCAN_eV": 0.13}], "in_r²SCAN": {"bader_charge_without_and_with_the_hole_e": [2.6, 2.74], "range_of_the_like_atoms'_initial-state_shifts_from_this_one_eV": [-0.03, 0.05], "correction_for_the_hole's_images_already_included_eV": 2.31}}, {"line": "O 1s", "atom": "O4", "which_is": "O bonded to H and Hf", "atoms_like_it_with_itself": 2, "bond_lengths_ang": {"H": [0.97], "Hf": [2.0]}, "hydrogen_bonds": ["accepted from O, 2.18 Å from the H", "donated to O, 2.19 Å from the H"], "height_over_the_clean_face's_outermost_heavy_atom_ang": -1.5, "binding_energy_eV": {"r²SCAN": 535.2, "HSE06": 535.17, "PBEsol": 535.23}, "shifts": [{"from": "the substrate's own line", "eV": {"r²SCAN": 0.85, "HSE06": 0.82, "PBEsol": 0.72}, "initial-state_part_in_r²SCAN_eV": -0.16, "final-state_part_in_r²SCAN_eV": 1.01}], "in_r²SCAN": {"bader_charge_without_and_with_the_hole_e": [-1.32, -0.79], "range_of_the_like_atoms'_initial-state_shifts_from_this_one_eV": [0.0, 0.22], "correction_for_the_hole's_images_already_included_eV": 2.55}}, {"line": "Hf 4f7/2", "atom": "Hf5", "which_is": "Hf bonded to 7 O", "atoms_like_it_with_itself": 2, "bond_lengths_ang": {"O": "2.09 to 2.31"}, "height_over_the_clean_face's_outermost_heavy_atom_ang": -3.3, "binding_energy_eV": {"r²SCAN": 20.74, "HSE06": 20.72, "PBEsol": 20.38}, "shifts": [{"from": "the substrate's own line", "eV": {"r²SCAN": 0.21, "HSE06": 0.22, "PBEsol": 0.19}, "initial-state_part_in_r²SCAN_eV": 0.14, "final-state_part_in_r²SCAN_eV": 0.07}], "in_r²SCAN": {"bader_charge_without_and_with_the_hole_e": [2.63, 2.76], "range_of_the_like_atoms'_initial-state_shifts_from_this_one_eV": [0.0, 0.06], "correction_for_the_hole's_images_already_included_eV": 2.35}}, {"line": "O 1s", "atom": "O6", "which_is": "O bonded to 3 Hf", "atoms_like_it_with_itself": 6, "bond_lengths_ang": {"Hf": [1.99, 2.15, 2.2]}, "height_over_the_clean_face's_outermost_heavy_atom_ang": -3.4, "binding_energy_eV": {"r²SCAN": 534.43, "HSE06": 534.42, "PBEsol": 534.58}, "shifts": [{"from": "the substrate's own line", "eV": {"r²SCAN": 0.08, "HSE06": 0.07, "PBEsol": 0.07}, "initial-state_part_in_r²SCAN_eV": -0.01, "final-state_part_in_r²SCAN_eV": 0.09}], "in_r²SCAN": {"bader_charge_without_and_with_the_hole_e": [-1.3, -0.79], "range_of_the_like_atoms'_initial-state_shifts_from_this_one_eV": [-0.22, 0.22], "correction_for_the_hole's_images_already_included_eV": 2.34}}, {"line": "O 1s", "atom": "O7", "which_is": "O bonded to 4 Hf", "atoms_like_it_with_itself": 1, "bond_lengths_ang": {"Hf": [2.08, 2.11, 2.31, 2.68]}, "height_over_the_clean_face's_outermost_heavy_atom_ang": -3.5, "binding_energy_eV": {"r²SCAN": 533.94, "HSE06": 533.94, "PBEsol": 534.12}, "shifts": [{"from": "the substrate's own line", "eV": {"r²SCAN": -0.41, "HSE06": -0.41, "PBEsol": -0.39}, "initial-state_part_in_r²SCAN_eV": -0.42, "final-state_part_in_r²SCAN_eV": 0.01}], "in_r²SCAN": {"bader_charge_without_and_with_the_hole_e": [-1.3, -0.8], "correction_for_the_hole's_images_already_included_eV": 2.38}}, {"line": "O 1s", "atom": "O8", "which_is": "O bonded to 4 Hf", "atoms_like_it_with_itself": 2, "bond_lengths_ang": {"Hf": [2.0, 2.1, 2.37, 2.79]}, "height_over_the_clean_face's_outermost_heavy_atom_ang": -3.2, "binding_energy_eV": {"r²SCAN": 534.44, "HSE06": 534.43, "PBEsol": 534.6}, "shifts": [{"from": "the substrate's own line", "eV": {"r²SCAN": 0.1, "HSE06": 0.08, "PBEsol": 0.09}, "initial-state_part_in_r²SCAN_eV": 0.04, "final-state_part_in_r²SCAN_eV": 0.06}], "in_r²SCAN": {"bader_charge_without_and_with_the_hole_e": [-1.3, -0.79], "range_of_the_like_atoms'_initial-state_shifts_from_this_one_eV": [0.0, 0.18], "correction_for_the_hole's_images_already_included_eV": 2.39}}], "agreement_of_the_functionals": {"shifts_whose_sign_they_agree_on": 6, "shifts_whose_sign_they_disagree_on": 0, "other_shifts_within_0.1_eV_of_zero_in_one_or_more": 2, "their_mean_span": "0.06 eV, or 10% of the shifts' mean size"}, "structure": {"about": "In Å, with z along the outward normal. The atoms with lines are numbered, and the slab's nearest atoms follow.", "cell_ang": [[11.045, 0.0, 0.0], [-0.301, 10.819, 0.0], [0.0, 0.0, 23.0]], "atoms": ["O1 0.00 0.00 0.00", "O2 -2.92 1.15 1.33", "Hf3 2.03 -5.18 -0.70", "O4 0.75 2.34 1.11", "Hf5 -4.02 -1.98 -0.68", "O6 0.68 -3.44 -0.75", "O7 -2.68 -0.11 -0.83", "O8 -1.98 -2.45 -0.54", "H -2.72 1.61 2.14", "H 0.17 1.84 1.69", "H -0.08 -0.44 -0.92", "O 1.11 -5.67 -2.36", "Hf -0.95 -3.98 0.24", "Hf 1.54 1.39 -0.47", "Hf -1.69 -0.63 0.96", "O 2.98 -3.58 -1.58", "O 4.05 -5.61 -0.45", "Hf -3.95 1.50 -0.47", "O -3.79 -1.43 -2.68", "O 0.67 -5.42 0.87", "O -4.31 -4.08 -0.77", "Hf 1.60 -2.18 -2.23", "O -5.95 -2.15 -1.61", "O -5.13 -0.26 -0.03", "O -3.53 -1.72 1.40", "H 0.57 -6.35 1.15", "O 2.36 -7.36 -1.01", "O -0.11 -1.06 -2.24", "O -0.97 0.23 2.64", "O -0.84 -2.50 1.77", "H -4.20 -1.14 1.79", "Hf -1.85 -1.30 -3.08"]}, "run_times": ["the ground state of a slab in VASP, in PBEsol and then r²SCAN and then HSE06, with its answer to a field (105 atoms): 4,159 s on 16 vCPUs (Intel Xeon).", "a core hole of a slab in VASP, in PBEsol and then r²SCAN and then HSE06, 10 runs (105 atoms): 829 to 1,914 s each on 16 vCPUs (AMD EPYC, Intel Xeon)."]}